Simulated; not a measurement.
{"property": "adsorption energy", "adsorbate": "Mo(NMe2)4", "adsorbate_name": "tetrakis(dimethylamido)molybdenum", "adsorbate_formula": "C8H24MoN4", "surface": "bare Ru(0001)", "series": ["Adsorption of compounds of Mo on bare Ru(0001), changing the ligands", "Adsorption of the compounds M(NMe2)4 on bare Ru(0001), changing the central atom M", "Adsorption of Mo(NMe2)4 on the close-packed faces of bare metals, changing the metal", "Adsorption of Mo(NMe2)4 on the metals, nitrides and oxides that meet in selective deposition, changing the surface", "Adsorption of Mo(NMe2)4 on Ru(0001), changing how the surface is ended"], "definition": "The energy of the slab with one adsorbate, less those of the relaxed clean slab and the free adsorbate, so that a negative one means binding. It has no zero-point, thermal or spin–orbit term.", "method": "Plane-wave PAW DFT, with a dipole correction and Gaussian smearing of 0.2 eV, extrapolated to none. r²SCAN+rVV10 relaxed the slabs at a cutoff of 570 eV with a shifted 2×2 mesh, and their energies are single points with a shifted 3×3 mesh. rev-vdW-DF2 and vdW-DF2 each relaxed the lowest structure and its references again, with no search of its own (so a looser form may be lower in it) and with the slab scaled to its own lattice, at 510 eV (570 for vdW-DF2). The free adsorbate is in a box, at Γ with 0.01 eV of smearing, relaxed from a conformer that the learned potential OrbMol chose. The DFT code's cutoffs are the middle of a smooth edge, and its single points have its search for lower electronic states. The slab's runs have no spin, and that with the adsorbate was tested for a magnetic state.", "slab": "The slab was cut from the bulk crystal, with 4 atomic layers. The lowest 2 are held at the bulk's places. Its cell has 64 Ru, and one adsorbate on one side, which is 0.99 per nm².", "search": "The learned potential PET-MAD with D3 and another learned potential proposed poses from 240 starts and 48 further moves. DFT took a few steps in 10 trials, and went on to relax 2. The search was for the whole molecule, and didn't look for its reactions, whose products may lie much lower. Starts were put in contact, so a barrier may lie between the gas and a structure here.", "known_errors": "Against 16 measured energies of NH₃ and small organic molecules on Cu, Ag, Au and Pt, r²SCAN+rVV10 failed our check. It missed them by 0.22 eV on average (31% of their mean), always binding too strongly, and changes between like cases by 0.22 eV (42%). The other methods' errors in the energies were 11% in rev-vdW-DF2, 34% in vdW-DF2 and 55% in RPBE (4 cases). None of those adsorbates had Mo. Against the RPA on its own structures, on Cu, Ru, Mo and TiN, r²SCAN+rVV10 bound molecules more strongly by 0.42 eV on average (44%, in 38 cases), and atoms and radicals by 0.45 eV (12%, in 17). rev-vdW-DF2 did so by 21% and 13%. In 70 random cases, two searches that were at least as thorough as this one differed by over 0.05 eV in five (by up to 1.2 eV, or about 50%), and in a sixth only one of them found a minimum with the molecule whole. So a lower structure is missed in a few per cent or more. In 25 cases, 1.3 to 2 times the area moved the energy by 0.02 eV on average (1%), and 0.19 at most. On ten metallic faces two more held layers moved CO's and O's energies by 0.06 eV on average (2%), and by 0.13 at most.", "adsorption_energy_eV": {"r²SCAN+rVV10": -4.4, "rev-vdW-DF2": -3.83, "vdW-DF2": -2.03}, "agreement": "The 3 functionals agree on the sign. They span 2.37 eV, or 54% of r²SCAN+rVV10's value.", "log10_of_the_desorption_rate_per_s": {"about": "Only an estimate, which takes the binding energy for the barrier. Its prefactor of 1e16 per second is assumed, and could be off by two or three powers of ten. Each 0.1 eV of error in the energy is about another, and r²SCAN+rVV10 mostly binds too strongly, so the true rate is probably higher, and may lie outside the range. A reaction may come first.", "150 °C": {"r²SCAN+rVV10": -36, "range_over_the_functionals": [-36, -8]}, "300 °C": {"r²SCAN+rVV10": -23, "range_over_the_functionals": [-23, -2]}}, "in_r²SCAN+rVV10": {"geometry": {"about": "A bond here is a distance within 0.4 Å of the sum of two covalent radii, or 0.3 Å with H.", "binding": "Its Mo is bonded to 3 Ru of the surface; 3 of its N are each bonded to 1 Ru of the surface; 2 of its H are each bonded to 1 Ru of the surface.", "bonds_to_the_surface": {"adsorbate Mo (which had bonds to 4 N) to surface Ru": {"ang": [2.57, 2.58, 2.63], "bond_index_ICOBI": [0.65, 0.63, 0.56]}, "adsorbate N (which had bonds to 2 C and 1 Mo) to surface Ru": {"ang": [2.13, 2.13, 2.14], "bond_index_ICOBI": [0.4, 0.41, 0.4]}, "adsorbate H (which had bonds to 1 C) to surface Ru": {"ang": [2.03, 2.05], "bond_index_ICOBI": [0.07, 0.06]}}, "height_of_its_lowest_Mo_over_the_outermost_Ru_ang": 2.19, "its_most_changed_bonds_free_and_adsorbed_ang": {"Mo–N": [[1.94, 2.132], [1.94, 2.118], [1.94, 2.078], [1.94, 2.057]], "C–H": [[1.099, 1.136], [1.1, 1.134], [1.099, 1.085], [1.099, 1.111]], "C–N": [[1.453, 1.469], [1.453, 1.468], [1.453, 1.466], [1.453, 1.464]]}, "largest_move_in_the_slab_but_for_H_ang": {"Ru": 0.23}, "shortest_distance_to_its_periodic_images_ang": 2.76}, "parts_of_the_energy_eV": {"straining_the_slab": 0.79, "straining_the_adsorbate": 3.92, "between_its_periodic_images_without_the_slab": -0.06, "joining_the_two_in_those_shapes": -9.05}, "rVV10's_term_within_the_whole_eV": -1.57, "bader_charges_e": {"net_on_the_adsorbate's_atoms": -0.12, "at_its_closest_bonds_before_and_after": {"adsorbate Mo (which had bonds to 4 N)": [1.87, 1.65], "adsorbate N (which had bonds to 2 C and 1 Mo)": [-1.13, -1.1], "adsorbate H (which had bonds to 1 C)": [-0.02, -0.03], "surface Ru": [-0.06, 0.06]}}, "dipole_of_the_free_adsorbate_debye": 0.0, "work_function_clean_and_covered_eV": [5.15, 3.1], "d_band_centre_of_the_clean_site_from_the_fermi_level_eV": {"Ru": -1.59}, "other_relaxed_structures": [{"binding": "Its Mo is bonded to 2 Ru of the surface; 3 of its N are each bonded to 1 Ru of the surface; 2 of its H are each bonded to 1 Ru of the surface.", "closest_bonds": ["adsorbate Mo (which had bonds to 4 N) to surface Ru, 2.29 Å", "adsorbate Mo (which had bonds to 4 N) to surface Ru, 2.76 Å"], "energy_from_the_same_zero_eV": -4.13}], "structure": {"about": "In Å, from the slab's nearest atom, with z along the outward normal.", "cell_ang": [[10.788, 0.0, 0.0], [-5.394, 9.343, 0.0], [0.0, 0.0, 30.0]], "adsorbate": ["Mo -4.05 0.73 2.23", "C -7.26 0.34 2.61", "N -5.95 -0.21 2.29", "C -5.90 -1.54 2.91", "H -7.54 0.16 3.66", "H -8.06 -0.23 2.04", "H -7.35 1.40 2.38", "H -4.98 -2.06 2.67", "H -6.73 -2.16 2.52", "H -6.00 -1.46 4.00", "C -2.90 3.39 2.94", "N -4.08 2.78 2.31", "C -5.24 3.47 2.86", "H -1.98 2.92 2.60", "H -2.97 3.32 4.03", "H -2.84 4.45 2.65", "H -5.26 4.51 2.50", "H -6.18 3.01 2.53", "H -5.21 3.48 3.96", "C -2.15 -1.60 2.83", "N -2.15 -0.23 2.29", "C -0.84 0.33 2.59", "H -1.99 -1.58 3.92", "H -3.07 -2.13 2.60", "H -1.32 -2.18 2.38", "H -0.54 0.15 3.63", "H -0.77 1.39 2.37", "H -0.03 -0.22 2.01", "C -2.94 0.56 5.22", "N -4.05 0.64 4.30", "C -5.22 0.98 5.09", "H -2.00 0.38 4.71", "H -3.09 -0.24 5.96", "H -2.82 1.49 5.80", "H -5.51 0.15 5.75", "H -6.07 1.24 4.47", "H -5.02 1.84 5.75"], "nearest_atoms_of_the_slab": ["Ru 0.00 0.00 0.00", "Ru -8.11 0.00 0.00", "Ru -4.04 2.41 0.21", "Ru -5.47 -0.07 0.22", "Ru -2.65 -0.06 0.22", "Ru -1.35 -2.37 -0.01", "Ru -5.41 4.70 -0.01", "Ru -6.77 -2.38 -0.01", "Ru -1.33 2.38 -0.01", "Ru -6.78 2.37 -0.02", "Ru -2.70 4.70 -0.01", "Ru -4.06 -2.38 0.00", "Ru 1.34 -2.36 -0.01", "Ru -9.45 2.36 -0.01", "Ru -8.11 4.66 -0.01", "Ru 0.00 4.66 0.00"]}}, "as_the_other_functionals_relaxed_it": {"rev-vdW-DF2": {"lattice_longer_by_percent": 0.5, "binding": "Its Mo is bonded to 3 Ru of the surface; 3 of its N are each bonded to 1 Ru of the surface; 1 of its H is bonded to 1 Ru of the surface.", "bond_from_its_Mo_to_Ru_ang": 2.59}, "vdW-DF2": {"lattice_longer_by_percent": 3.6, "binding": "Its Mo is bonded to 3 Ru of the surface; 3 of its N are each bonded to 1 Ru of the surface.", "bond_from_its_Mo_to_Ru_ang": 2.67}}, "orbital_levels_from_the_vacuum_eV": {"about": "An empty level within 1.2 eV of the vacuum is left out.", "r²SCAN+rVV10": {"free_adsorbate": {"highest_filled": -2.67}}}, "runs_below": "They are those on the slab with its adsorbate, and any that ran out of memory. The references' had like inputs, and are left out with their warnings. The first steps were stopped after six on purpose, which the DFT code can call a failure.", "run_times": ["run in the DFT code that needed more memory: 71 s on 8 vCPUs (AMD EPYC).", "relaxations with a learned potential, and not DFT (101 atoms): 50 s on one shared H100.", "search for poses with the learned potential PET-MAD-S 1.6.0 and D3 (101 atoms): 1,834 s on 16 vCPUs (AMD EPYC).", "r²SCAN+rVV10 first steps from several poses in the DFT code, 3 runs (101 atoms): 478 to 1,129 s each on 8 vCPUs (AMD EPYC).", "r²SCAN+rVV10 relaxation, 2 runs (101 atoms): 470 to 760 s each on 8 vCPUs (AMD EPYC).", "r²SCAN+rVV10 single point (101 atoms): 1,716 s on 16 vCPUs (AMD EPYC).", "r²SCAN+rVV10 single point (101 atoms): 720 s on 8 vCPUs (AMD EPYC).", "rev-vdW-DF2 relaxation (101 atoms): 362 s on 8 vCPUs (AMD EPYC).", "rev-vdW-DF2 single point (101 atoms): 230 s on 8 vCPUs (AMD EPYC).", "vdW-DF2 relaxation (101 atoms): 1,119 s on 8 vCPUs (AMD EPYC).", "vdW-DF2 single point (101 atoms): 124 s on 16 vCPUs (AMD EPYC)."]}